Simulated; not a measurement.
{"formula": "Zn", "space_group": "C2/m", "property": "orbital make-up of the electronic states", "method": {"name": "r²SCAN, with Löwdin's projections of the states", "program": "our DFT code", "known_error": "In our tests on 61 crystals, our DFT code and VASP agreed within 0.05 eV on a centre and 1 point on a share nine times in ten, but another choice of orbitals often changes a share by 10 to 60% of itself, and typically moves a centre by 0.1 eV, or by 0.3 for an early metal's d and 0.7 for a metal's p."}, "notes": ["Our DFT code projects the states on free atoms' orbitals, made orthogonal by Löwdin's method, and our own script averages over energy, so counts and shares are approximate.", "A shell's centre is the mean energy of the middle 80% of its filled states, over all its element's atoms, and its marks are the means around their 10% and 90% points. Its count includes its share of the bonds, so a formally empty shell has one too.", "In our tests against measurement (in arXiv:1505.05245 and arXiv:2007.11150), r²SCAN put the d states of Zn and Cd 1.6 to 3.2 eV too high.", "Energies are from the Fermi level, and states are counted down to −17 eV. A shell may have gaps between its marks, so its centre is a mean and needn't be a level. Weight in a distant band can pull a mark far out, and the centre too.", "Densities of states are of both spins, and are converged to about 5%, except beside narrow peaks and in dips. Those at the Fermi level are averaged over about 0.1 eV, so beside a steep edge they take in its tail."], "caution": "Some of these results are doubtful; see the notes after them.", "values": {"filled_shells": {"Zn 3d": {"electrons_per_atom": 10.0, "centre_eV": -8.02, "lower_mark_eV": -8.7, "upper_mark_eV": -7.4}}, "states_at_the_fermi_level_per_eV_per_atom": 0.19, "mean_states_per_eV_per_atom_in_ranges_from_the_fermi_level": {"−1.5 to 0 eV": 0.23, "−0.3 to 0 eV": 0.19, "0 to 0.3 eV": 0.18, "0 to 1.5 eV": 0.25}, "shares_at_the_fermi_level_percent": {"Zn 3d": 2, "the rest": 98}, "states_at_the_fermi_level_per_eV_per_atom_of_its_element": {"Zn 3d": 0.005}}, "structure": {"cell": {"a": 5.131, "b": 2.638, "c": 6.817, "beta": 110.23}, "sites": [["Zn", "2a", 0, 0, 0], ["Zn", "4i", 0.2388, 0, 0.6636]], "relaxed_in": "r²SCAN", "starting_structure": "a calculated one from the Alexandria database"}, "ground_state": {"method": "r²SCAN", "program": "our DFT code", "energy_above_hull_meV_per_atom": 11, "magnetic_order": "none"}, "notes_on_the_results": {"notes": ["Within 1.5 eV of the Fermi level the density of states, per eV and atom and averaged over about 0.1 eV, is highest (0.32) at the upper end of that range. Within 1.5 eV of the Fermi level it is lowest (0.18) at +0.20 eV.", "The rest of the states lies in shells that aren't named, such as most elements' outer s, or in no orbital, as between the atoms. At the Fermi level it is so large that the named shells are a poor description. Most metals' empty p shells aren't projected on, so their neighbours' counts and shares take in part of that weight.", "The remaining notes are on the crystal's structure and ground state.", "Another structure of this formula, a measured one (COD 9008522) in space group P6_3/mmc, lies 11 meV per atom below the crystal."]}, "run_times": {"this_property": ["Our DFT code, r²SCAN single point with density of states (3 atoms, 15×15×15 k-mesh, 28×28×28 k-mesh for the density of states): 34 s on 16 vCPUs (AMD EPYC)."]}}